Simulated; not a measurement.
{"formula": "In3Ga8Al3", "space_group": "Immm", "property": "optical response and colour of a metal", "method": {"name": "r²SCAN", "program": "dft", "known_error": "In our tests on 21 metals, its reflectance near 633 nm missed the measured one by 4 percentage points in the median, but by 19 to 28 in copper, TiN and AuAl₂, and in an earlier test by 38 in VN."}, "notes": ["The spectrum is that of independent particles, without local fields or spin–orbit coupling. The free electrons' damping isn't calculated, but taken as 0.1 eV. The transitions between bands are smeared by 0.1 eV, and their lifetimes, which would smooth peaks and dips, are left out.", "A reflectance is a flat surface's at normal incidence, and the colour is that of its mirror reflection in daylight. They and ε are means over polarisations. The film is free-standing and has that mean ε, and the sunlight is AM1.5G. The sphere is far smaller than the wavelength, and a value for a range is a mean over photon energy.", "The lowest plasmon is taken as the first energy at which ε₁ rises through zero with an ε₂ under 2, or under 5 if that zero is sharp. The strongest peak of energy loss can lie far higher. Over 8 eV ε₁ often grazes zero, so the plasmon can be many eV wide, and another zero could have counted. Its energy hasn't been tested against measurement."], "structure": {"cell": {"a": 4.141, "b": 10.633, "c": 12.434}, "sites": [["In", "2a", 0, 0, 0], ["In", "4i", 0, 0, 0.3137], ["Ga", "8l", 0, 0.2905, 0.1441], ["Ga", "8l", 0, 0.3768, 0.3448], ["Al", "2d", 0.5, 0, 0.5], ["Al", "4h", 0, 0.1919, 0.5]], "relaxed_in": "r²SCAN", "starting_structure": "a calculated one from the Alexandria database"}, "values": {"unscreened_plasma_energy_of_free_electrons_eV": 6.95, "least_unscreened_plasma_energy_over_polarisations_eV": 6.38, "polarisation_of_plasmon_and_onset": "along a", "lowest_plasmon_eV": 13.24, "interband_onset_eV": null, "reflectance_percent": {"450 nm": 87, "550 nm": 87, "633 nm": 87, "650 nm": 87}, "permittivity_at_633_nm": {"ε1": -50, "ε2": 30}, "interband_ε2": {"0.5 eV": 224, "0.75 eV": 155, "1 eV": 120, "1.25 eV": 89, "1.5 eV": 61, "2 eV": 28, "3 eV": 8.4, "5 eV": 1.6}, "plasmonic_quality_−ε1/ε2_at_633_nm": 1.7, "colour_CIELAB": {"L*": 95, "a*": 0, "b*": 0, "C*": 0}, "sunlight_absorbed_by_an_opaque_piece_percent": 13, "daylight_through_a_10_nm_film_percent": 8, "width_of_hyperbolic_range_eV": 0.0, "absorption_of_a_small_sphere_in_water_um2_per_um3": {"400 to 700 nm": 3.6, "700 to 1350 nm": 1.1}, "mean_interband_ε2_from_800_to_2500_nm": 122}, "ground_state": {"method": "r²SCAN", "program": "dft", "energy_above_hull_meV_per_atom": 78, "magnetic_order": "none"}, "notes_on_the_results": {"notes": ["The free electrons' plasma energy is 6.95 eV (7.8 along a, 6.6 along b and 6.4 along c). The plasmon is given for light polarised along a, where the crystal conducts best. With the transitions between bands, the lowest plasmon lies at 13.24 eV, where that polarisation's ε₁ rises through zero and ε₂, with the free electrons' part, is 0.08.", "For light polarised along a, the ε₂ of the transitions between bands is already over 1 at 0.3 eV, the lowest energy that is looked at, so no onset is given. A clear window, in which it stays under 1 just above the plasmon, is looked for only where the plasmon lies under 5 eV.", "The absorption of a small sphere of it in water has no strong, clear peak between 0.5 and 5 eV, but rises to 37 μm² per μm³ by 5 eV. The sphere's plasmon needs ε₁ near −3.5 and a small ε₂."]}, "run_times": {"this_property": ["r²SCAN single point with independent-particle optics (14 atoms, 216 k-points, 108-point k-mesh for the optics, 159 bands, k·p interpolation between the k-points): 2.8 min on 4 vCPUs (AMD EPYC)."]}}